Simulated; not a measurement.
{"formula": "NdAlO3", "space_group": "R-3c", "property": "the electronic and static permittivities, Born charges and optical vibrations at Γ", "method": {"name": "the dielectric response, starting from the crystal as relaxed in PBE+D3", "program": "our DFT code", "run_in": "PBE+D3", "as_run": ["Our DFT code calculated the response to a field and the vibrations at Γ by perturbation theory in PBE+D3, for the relaxed crystal."], "by_quantity": ["birefringence: PBE+D3, of the electrons alone, at long wavelengths; in size", "refractive index: PBE+D3, of the electrons alone, at long wavelengths"], "in_general": "Perturbation theory gives the electronic permittivity and, except in most magnets, the Born charges. Where it can't take the ground state's functional, another stands in. Harmonic vibrations give the ions' part. Against measurements, r²SCAN's electronic permittivity was typically 5% off (HSE06's 2%), at worst 31% high or 66% low, and the top frequency 3%. Across 120 crystals, r²SCAN's static permittivity was typically 4% off below 20, and 21% above. Our DFT code gives the electrons' response and force constants. A repeat uses VASP. Our own scripts take slopes where runs give only forces or Berry phases, impose symmetry and sum rules, find the modes, and apply Gonze and Lee's formulas.", "caveats": ["Our PAW files hold the 4f electrons of Nd in the core, as those of a trivalent ion, so its 4f moments and levels are left out unless a method treats that shell by name."]}, "notes": ["Our DFT code calculated the response to a field and the vibrations at Γ by perturbation theory in PBE+D3, for the relaxed crystal."], "structure": {"cell": {"a": 5.347, "c": 12.919}, "sites": [["Nd", "6a", 0, 0, 0.25], ["Al", "6b", 0, 0, 0], ["O", "18e", 0.4486, 0, 0.25]], "relaxed_in": "PBE+D3", "starting_structure": "a calculated one from the Materials Project"}, "values": {"electronic_permittivity": 4.56, "static_permittivity": 24.5, "refractive_index": 2.135, "birefringence": 0.03, "lowest_optical_vibration_at_Γ_in_cm⁻¹": 51, "highest_vibration_at_Γ_without_the_longitudinal_shift_in_cm⁻¹": 755, "highest_vibration_at_Γ_with_the_longitudinal_shift_in_cm⁻¹": 755}, "notes_on_the_results": {"notes": ["Electronic permittivity ε∞, with the ions held: 4.60 in the plane of a and b and 4.47 along c, with a mean of 4.56. Well below the gap and above the vibrations, the mean gives a refractive index of 2.135, and the birefringence is 0.030, with the lower index for a field along c.", "Born charges in e, as means over directions: Nd +4.23, Al +2.95, O −2.39.", "Static permittivity, with the ions free and the cell held: 20.3 in the plane of a and b and 32.8 along c, with a mean of 24.5. Of the 19.9 that the ions add to the mean, 8.09 comes from the vibration at 145 cm⁻¹ (kinetic energy 55% O, 33% Nd and 12% Al), 6.86 from that at 197 cm⁻¹ (55% O, 30% Nd and 15% Al) and 3.27 from that at 425 cm⁻¹ (58% Al and 42% O). The polar vibrations' mean frequency, weighted by what each adds and taken over inverse squares, is 184 cm⁻¹.", "Optical vibrations at Γ, without the longitudinal shift, run from 51 to 755 cm⁻¹, and number 27. The lowest one's kinetic energy is 82% O and 18% Nd, and the highest one's 100% O. With the field that a long polar wave brings, the polar vibrations reach 737 cm⁻¹ at most, so the highest frequency is still the 755 of one that isn't polar."]}, "run_times": {"this_calculation": ["Our DFT code, PBE+D3 DFPT Γ-point phonons, permittivity and Born charges with their ground state (10 atoms, 108 k-points, 144-point k-mesh for the field's response in a reduced basis): 87 s on 4 vCPUs (AMD EPYC)."]}}